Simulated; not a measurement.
{"formula": "Tl2PdBr3F", "space_group": "Amm2", "property": "effective masses", "method": {"name": "r²SCAN+rVV10 without spin–orbit coupling or phonons, as the bare bands' conductivity masses, averaged over each edge's carriers at 300 K", "program": "The DFT code and BoltzTraP2 26.3.1"}, "notes": ["A carrier's mass is the harmonic mean over directions.", "The distance to the next band is the least at one k-point, among the states within 0.1 eV of the edge.", "Spin–orbit coupling on its heavy atoms can change the masses markedly.", "Coordinates of k are in the reciprocal axes of the conventional cell."], "caution": "Some of these results are doubtful; see the notes after them.", "values": {"electron_mass_mₑ": 0.73, "electron_masses_by_direction_mₑ": {"along b": 0.34, "along c": 1.1, "along a": 4.5}, "electron_density_of_states_mass_mₑ": 1.1, "effective_density_of_conduction_states_at_300_K_per_cm3": 3e+19, "conduction_bottom_at": "zone-boundary point k = (0, 0, 1)", "distance_to_the_next_conduction_band_eV": 2.28, "hole_mass_mₑ": 0.57, "hole_masses_by_direction_mₑ": {"along c": 0.54, "along b": 0.59, "along a": 0.6}, "hole_density_of_states_mass_mₑ": 0.54, "effective_density_of_valence_states_at_300_K_per_cm3": 9.9e+18, "valence_top_at": "Γ", "distance_to_the_next_valence_band_eV": 0.35}, "structure": {"cell": {"a": 4.049, "b": 8.909, "c": 10.905}, "sites": [["Tl", "4d", 0, 0.2063, 0], ["Pd", "2b", 0.5, 0, 0.247], ["Br", "2b", 0.5, 0, 0.4662], ["Br", "4e", 0.5, 0.225, 0.7448], ["F", "2b", 0.5, 0, 0.0601]], "relaxed_in": "r²SCAN+rVV10", "starting_structure": "a calculated one, made by putting other elements into a structure from the Materials Project or the Crystallography Open Database and relaxing it with the learned potential PET-OMat"}, "ground_state": {"method": "r²SCAN+rVV10", "program": "dft", "energy_above_hull_meV_per_atom": 21, "magnetic_order": "none"}, "notes_on_the_results": {"notes": ["The gap of these bands, 0.79 eV, is well under HSE06's with spin–orbit coupling, 1.57, so their edges may be other states than the real ones, or have other shapes.", "The remaining notes are on the crystal's structure and ground state.", "In our tests on compounds of Rh, Ir, Pd, Pt or Au with oxygen or a halogen, so narrow a gap in r²SCAN+rVV10 was typically 45 to 65% narrower than HSE06's, which may itself be too wide."], "on_the_method": {"known_error": "These bands' gap is far from HSE06's, which our tests don't cover, and a light band's mass can then be off by a factor of two or more."}}, "run_times": {"this_property": ["r²SCAN+rVV10 single point with band energies, 2 runs (7 atoms, 120 k-points): 10 s (bands at 31 k-points) and 16 s (bands at 54 k-points) on 4 vCPUs (Intel Xeon).", "r²SCAN+rVV10 single point with band energies, 4 runs (7 atoms, 120 k-points): from 12 s (bands at 185 k-points) to 18 s (bands at 320 k-points) on 16 vCPUs (Intel Xeon), summing to 57 s.", "BoltzTraP2, band interpolation and Boltzmann transport (7 atoms, 3 bands, 481 irreducible k-points): 19 s on 4 vCPUs (AMD EPYC).", "Together these used 18 vCPU-minutes."]}}